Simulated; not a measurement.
{"formula": "Tl5CeSe4", "space_group": "C2/m", "property": "magnetic ground state among collinear orders", "method": {"name": "r²SCAN+rVV10", "program": "dft", "known_error": "On compounds of Ce, Yb and the actinides in our tests, it told rightly whether a magnet has a net moment or is an antiferromagnet in 29 of 41, and gave moments to 30 of 43 that have no magnetic order. Its competing phases and elements may have used any of our builds. Put on one zero, their energies agreed within 0.13 meV per atom in nine of ten, but about one magnetic run in fifty ended in another state."}, "notes": ["The moments are spins alone, and a site's is that within a sphere whose radius is about 0.4 of its atom's shortest bond.", "The values with spin–orbit coupling rest on a further run, with no atom moved and the spins started along c. All the others leave it out. A small change in Ce's spin doesn't show that the coupling matters little.", "r²SCAN leaves the 4f electron of trivalent Ce at the Fermi level, which can make an insulator a metal. A partly filled 4f shell has several states in r²SCAN, and a calculation can end in one that is up to 0.1 eV per atom above the lowest.", "r²SCAN+rVV10 can give a metal moments that are too large, or that the real one lacks, and can choose the wrong order.", "The moment on Ce is the spin alone, without the orbital moment, which opposes the spin and is usually larger."], "caution": "Some of these results are doubtful; see the notes after them.", "structure": {"cell": {"a": 18.749, "b": 4.371, "c": 8.485, "beta": 116.34}, "sites": [["Tl", "2a", 0, 0, 0], ["Tl", "4i", 0.2903, 0, 0.1838], ["Tl", "4i", 0.3514, 0, 0.719], ["Ce", "2c", 0, 0, 0.5], ["Se", "4i", 0.1642, 0, 0.5382], ["Se", "4i", 0.4556, 0, 0.2337]], "relaxed_in": "r²SCAN+rVV10", "starting_structure": "a calculated one from the Alexandria database"}, "values": {"magnetic_order": "antiferromagnetic", "kind_of_order_is_decided_in_this_method": false, "net_moment_μB_per_formula_unit": 0.0, "site_moments_μB": {"Ce": [0.97, -0.97]}, "with_spin_orbit": {"sizes_of_spin_moments_μB": {"Ce": 0.95}}, "without_it_on_the_same_k_points": {"sizes_of_spin_moments_μB": {"Ce": 0.97}}, "list_of_orders": [{"order": "the ground state's order (spins opposed in none of the Ce–Ce pairs at 4.37 Å, all at 8.49 Å and none at 9.63 Å)", "energy_meV_per_magnetic_atom": -0.6}, {"order": "spins opposed in none of the Ce–Ce pairs at 4.37 Å, all at 8.49 Å and all at 9.63 Å", "energy_meV_per_magnetic_atom": -0.6}, {"order": "spins opposed in none of the Ce–Ce pairs at 4.37 Å, none at 8.49 Å and all at 9.63 Å", "energy_meV_per_magnetic_atom": -0.3}, {"order": "parallel spins", "energy_meV_per_magnetic_atom": 0}, {"order": "spins opposed in all of the Ce–Ce pairs at 4.37 Å, all at 8.49 Å and half at 9.63 Å", "energy_meV_per_magnetic_atom": 0.3}]}, "ground_state": {"method": "r²SCAN+rVV10", "program": "dft", "energy_above_hull_meV_per_atom": 16}, "notes_on_the_results": {"notes": ["By their coarse meshes of k-points, the list's energies can be several meV off.", "The magnetic order is undecided, since the lowest states are too close to rank with confidence. One of them has a net moment of 1.0 μB per formula unit, and the values are for another. Spins are parallel out to 4.37 Å, and opposed in all of the Ce–Ce pairs at 8.49 Å and in none at 8.74 Å. The spins form alternating (001) layers, 7.6 Å apart.", "This is the lowest state found from seven collinear starts. The list's distances and energies, per Ce, are from rougher runs with fewer k-points, on the structure relaxed from parallel spins. With the full k-points, and relaxed only where that promised a gain, this state lies 0.7 meV per Ce below parallel spins. Relaxing this order promised next to no gain, so its structure is the one to which the parallel start relaxed. The list leaves out further states, from +0.5 up.", "Spin–orbit coupling takes the ground state's density of states at the Fermi level from 0.24 to 0.43 per eV per atom."]}}